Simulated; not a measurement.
{"formula": "Y3Ni13B2", "space_group": "P6/mmm", "property": "magnetic moments under pressure", "method": {"name": "r²SCAN, from cells of slightly less and more volume with the shape and atoms relaxed, at 0 K", "program": "dft", "known_error": "In our tests of r²SCAN on three strongly magnetic metals, the net moment's fall with pressure was within 12% of the measured one in two of them, but three times too small in YFe₂, and in 29 crystals whose d ln m/d ln V was 1 or more, another meta-GGA found no magnetic order in half, and typically differed by a factor of two in the rest."}, "caution": "The crystal's structure or ground state is in some doubt; see the notes after the results.", "structure": {"cell": {"a": 4.911, "c": 10.795}, "sites": [["Y", "1a", 0, 0, 0], ["Y", "2e", 0, 0, 0.3272], ["Ni", "3g", 0.5, 0, 0.5], ["Ni", "4h", "1/3", "2/3", 0.3198], ["Ni", "6i", 0.5, 0, 0.1338], ["B", "2c", "1/3", "2/3", 0]], "relaxed_in": "r²SCAN", "starting_structure": "a calculated one from the Materials Project"}, "values": {"log_moment_slope_with_log_volume": 1.9, "hydrostatic_bulk_modulus_GPa": 169}, "ground_state": {"method": "r²SCAN", "program": "dft", "energy_above_hull_meV_per_atom": 2, "magnetic_order": "antiferromagnetic", "kind_of_order_is_decided_in_this_method": false}, "notes_on_the_results": {"notes": ["With 2% less and more volume (steps of 0.02 in ln V), and the shape and atoms relaxed, in the same magnetic order, the pressure changes by +3.54 and −3.22 GPa, which is a bulk modulus of 169 GPa. Each 1% of volume changes a by 0.36% and c by 0.28%.", "The integral of the spin density's size, which is 0.23 μB per atom, changes by −3.71% when squeezed and by +3.88% when stretched, so d ln m/d ln V is 1.90.", "The remaining notes are on the crystal's structure and ground state.", "The magnetic order is undecided, since the lowest states are too close to rank with confidence. DFT often gives a metal weak moments that the real one lacks, so this one's may not be real."]}, "run_times": {"this_property": ["r²SCAN relaxation in a fixed cell, 5 runs (36 atoms, 300 k-points, spin-polarised): from 1.9 min (3 steps) to 3.1 min (4 steps) on 16 vCPUs (AMD EPYC), summing to 12 min."]}}